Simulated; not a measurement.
{"title": "Selective deposition: a molecule's loss from a full layer of HBpin [pinacolborane] on amorphous SiO₂ with 4.1 OH per nm², by heat", "notation": "A star marks what is bound to the surface. Where an atom or a bond is called the face's, it may be the layer's.", "scope": "Only a few sorts of loss were searched, and “the by-product” is whatever leaves the layer. The molecule's going back as it came isn't among them. A step that takes a proton of the face's was tried only for a molecule with one nearby. No other isomer of what leaves was searched.", "series": [{"series": "Selective deposition: a molecule's loss from a layer of HBpin [pinacolborane] on each surface, by heat", "what_changes": "the surface"}, {"series": "Selective deposition: a molecule's loss from a layer of each inhibitor on amorphous SiO₂ with 4.1 OH per nm², by heat", "what_changes": "the inhibitor"}], "method": {"slab": "The slab was cut from a glass that the learned potential PET-MAD-S 1.6 quenched from the melt, and that r²SCAN+rVV10 relaxed to zero stress. Its lower part is held, and the cut bonds there are capped with H or OH. That potential chose which silanols to condense, and annealed the top, and r²SCAN+rVV10 then chose among several forms. It carries a layer of BC₆H₁₂O₂ from HBpin, held by B–O bonds, in place of some of the face's H (HBpin + H* → BC₆H₁₂O₂* + H₂), with 4 in the cell, or 2.8 per nm². Learned potentials proposed that packing, and it's full by our own criterion. For each sort of loss up to three molecules were tried, from the half that the potential finds better held (or the nearest pairs, for a disulfide), and the easiest is given. A weaker one may go sooner, and the last ones later. For this record DFT relaxed all but the 34 held atoms of the slab's 181 (B₄Si₂₉C₂₄H₅₆O₆₈), in a periodic cell of 12.05 by 12.04 Å at 91° (1.45 nm²) that is 30 Å high.", "dft": "Plane-wave PAW DFT, with a cutoff of 540 eV (around which the plane waves fade out), the Γ point alone, Gaussian smearing of 0.01 eV and a dipole correction. Each gas is one molecule in a box, at the same cutoff. Structures were converged on r²SCAN+rVV10's own forces, to 0.03 eV/Å unless a doubt says otherwise, by our optimiser, in which a learned potential only chooses the next point. Each energy is then a single point with a search for lower electronic states, magnetic ones included. The values in HSE06-D3(BJ), optB88-vdW, rev-vdW-DF2 and ωB97M-V are such single points on r²SCAN+rVV10's structures, and not those methods' own minima or saddles.", "search_for_reactions": "The sorts of reaction were chosen by rule, from the molecule's groups and the face's sites. Each was searched with the potential PET-MAD (PET-MAD-S 1.6, learned from r²SCAN without spin), with D3(BJ) added, from many conformers at a few sites of each kind, by climbing from half-made bonds and by driving them. DFT followed the likeliest paths of the likeliest sorts, going by their tops and by how firmly their products are held. A product is its own path's, and a lower one may lie at another site. A saddle has a negative curvature in DFT, and was followed down on both sides. No barrier was searched for between the layer and a path's own start. A lower path, or another reaction altogether, may exist.", "warnings": "The optimiser's points go through the program's interface for dynamics, which can warn of a trajectory's energy whenever the search jumps to an unrelated structure. A real change of electronic state at a given structure shows against its single point, and is then listed as a doubt.", "states": "All of these are r²SCAN+rVV10's, unless a key names another method. An atom's number is its place in the cell, and a bonded neighbour is any atom within about 1.3 times the sum of the covalent radii, which at a saddle can be a mere contact. Energies count from the surface before the step, with any arriving gas far away. An imaginary wavenumber is from DFT's curvature along a direction that the optimiser's model gave, so its size is a lower limit. A slab's gap and edges are those of the whole thin slab at its k-points, surface states and underside included, so they aren't the material's own. Where a molecule has no bound empty level, its LUMO is a state of its box. The dipole is the whole cell's, and is positive where its positive end is on top. Positions are those of the molecule and the atoms that hold it, with the vacuum along +z."}, "known_errors": ["This method's transition states missed our check against measurements: r²SCAN+rVV10 put 18 of 19, mostly of small molecules on silicon and metals, lower against the gas than experiments do, and was off by 0.38 eV on average (76% of their mean size, or 3.7 decades in a rate at 250 °C), and rev-vdW-DF2 by 0.30 eV (59%). A second check judged r²SCAN+rVV10's mean errors by pass marks that we fixed beforehand. Its measurements are mostly of small molecules, and its desorptions mostly of weakly bound ones, near 200 K. The 55 free-energy barriers to desorption from metals were 22% off, mostly too high, which passes, but is no better than guessing one value for all (rev-vdW-DF2 was 30% off, mostly too low, and misses). Without Au and Ag r²SCAN+rVV10's error is 32%, which would miss. The 31 on bare oxides and graphite were 18% off, which passes (rev-vdW-DF2 was 29% off, and misses). The 20 prefactors of desorption were 1.5 decades off, mostly too high, which only just passes, but is no better than guessing one value for all. The 16 free-energy barriers to a first reaction on metals were 26% off, mostly too low, which misses (rev-vdW-DF2 was 26% off, mostly too low, and misses). The 14 free-energy barriers to a layer's decomposition on metals were 51% off, mostly too high, which misses, and is no better than guessing one value for all (rev-vdW-DF2 was 50% off, and misses). The worst was four times too high, in a perfect layer that left its fragments no free site, and 3 more layers gave no value. The 10 chances that a precursor reacts at a collision were 4.2 decades off, too high in 8, which misses, and is no better than guessing one value for all (rev-vdW-DF2 was 4.0 decades off, too high in 8, and misses). About half of those references are our estimates from the dose that saturates a face, whereas the calculation is for its best site. The 12 chances that H₂ or CH₄ reacts at a collision with a metal were 1.6 decades off, too high in 12, which passes (rev-vdW-DF2 was 1.0 decades off, too high in 10, and passes). The 43 full layers' densities were 27% off, which misses. On metals the outcome was right for 42 of 43 molecules that react on heating, and 18 of 27 that leave whole, which misses. Another 5 of its slowest cases hadn't ended. No rate was checked for a precursor of Mo, Ru or Hf, on a native oxide, or for any precursor on a layer.", "Outside the rates, energies are electronic ones, extrapolated to no smearing, with no zero-point, thermal or entropy terms and no spin–orbit coupling. They hold for this slab and coverage, and the slab's size wasn't varied for this case.", "The layer is one small, perfect patch, and its neighbours' rearranging adds noise to every energy. A molecule beside a gap, a step or an earlier loss may go much sooner. One that has made further bonds to the face or to its neighbours, which this layer leaves out, may go much later.", "These are calculated steps on ideal slabs, and no forecast of whether or where a film grows, even where the methods agree. A rule that we built on such steps called 22 of 50 published cases of selective deposition rightly (44%), where always saying “no selectivity” gets 25.", "The SiO₂ slab isn't in its lowest form. The values here count from the slab as it was prepared, unless they say otherwise."], "doubts": ["This is one patch of 1.5 nm² of one glass, whose sites differ from each other and from other patches'. It has strained small rings, and hollows about 5 Å deep.", "Some of these results are doubtful; see the notes after them."], "reactions": [{"sort": "leaving with a proton of the face's", "equation": "C₆H₁₂BO₃* + H* → C₆H₁₃BO₃", "reacting_bonds": {"where_the_path's_search_began": "with the proton of an OH bonded to one Si, for the first molecule that was tried", "bonds_to_form": ["H95–O96", "O94–Si74"], "bonds_to_break": ["O94–H95", "O96–Si74"]}, "outcome": "Two saddles were found on the path.", "doubts": ["Some of these results are doubtful; see the notes after them."], "values": [{"quantity": "energy of the highest saddle, from the surface before it", "eV": {"r²SCAN+rVV10": 1.91, "HSE06-D3(BJ)": 1.89, "optB88-vdW": 1.81, "rev-vdW-DF2": 1.72, "ωB97M-V": 1.95}, "agreement": "The slab's 5 methods with dispersion agree on the sign, and span 0.23 eV, or 12% of r²SCAN+rVV10's value."}, {"quantity": "reaction energy with all the products on the surface, from the surface before it", "eV": {"r²SCAN+rVV10": 1.69, "HSE06-D3(BJ)": 1.62, "optB88-vdW": 1.54, "rev-vdW-DF2": 1.39, "ωB97M-V": 1.71}, "agreement": "The slab's 5 methods with dispersion agree on the sign, and span 0.32 eV, or 19% of r²SCAN+rVV10's value."}, {"quantity": "reaction energy with the by-product in the gas, from the surface before it", "eV": {"r²SCAN+rVV10": 2.33, "HSE06-D3(BJ)": 2.25, "optB88-vdW": 2.36, "rev-vdW-DF2": 1.97, "ωB97M-V": 2.39}, "agreement": "The slab's 5 methods with dispersion agree on the sign, and span 0.42 eV, or 18% of r²SCAN+rVV10's value."}, {"quantity": "desorption energy of the by-product, which includes the surface's relaxation afterwards, with no barrier searched for", "eV": {"r²SCAN+rVV10": 0.63, "HSE06-D3(BJ)": 0.64, "optB88-vdW": 0.82, "rev-vdW-DF2": 0.58, "ωB97M-V": 0.68}, "agreement": "The slab's 5 methods with dispersion agree on the sign, and span 0.24 eV, or 38% of r²SCAN+rVV10's value."}], "states": [{"state": "the path's start", "is": "a minimum", "energy_eV": 0.0, "lengths_Å": {"H95–O96": 2.67, "O94–Si74": 2.94, "O94–H95": 0.97, "O96–Si74": 1.61}}, {"state": "saddle 1", "is": "a saddle", "energy_eV": 1.9, "lengths_Å": {"H95–O96": 1.04, "O94–Si74": 1.92, "O94–H95": 1.49, "O96–Si74": 1.83}, "angles_deg": {"O94–H95–O96": 125, "Si74–O96–H95": 87, "H95–O94–Si74": 73, "O96–Si74–O94": 74}, "imaginary_wavenumber_per_cm": 165, "bonded_neighbours_Å": {"Si74": "O78 1.63, O63 1.65, O77 1.68, O96 1.83, O94 1.92", "O94": "Si72 1.62, Si74 1.92", "H95": "O96 1.04", "O96": "H95 1.04, B161 1.40, Si74 1.83"}, "bader_charges_e": {"Si74": 3.35, "O94": -1.61, "H95": 0.66, "O96": -1.54}, "gap_eV": {"r²SCAN+rVV10": 5.35, "HSE06-D3(BJ)": 5.9}, "dipole_e_Å": 1.05}, {"state": "intermediate 1", "is": "a minimum", "energy_eV": 1.8, "lengths_Å": {"H95–O96": 1.01, "O94–Si74": 1.79, "O94–H95": 2.15, "O96–Si74": 1.87}}, {"state": "saddle 2", "is": "a saddle", "energy_eV": 1.91, "lengths_Å": {"H95–O96": 0.97, "O94–Si74": 1.73, "O94–H95": 1.82, "O96–Si74": 2.17}, "angles_deg": {"O94–H95–O96": 112, "Si74–O96–H95": 90, "H95–O94–Si74": 84, "O96–Si74–O94": 74}, "imaginary_wavenumber_per_cm": 33, "bonded_neighbours_Å": {"Si74": "O78 1.63, O63 1.66, O77 1.68, O94 1.73, O96 2.17", "O94": "Si72 1.63, Si74 1.73", "H95": "O96 0.97", "O96": "H95 0.97, B161 1.38, Si74 2.17"}, "bader_charges_e": {"Si74": 3.34, "O94": -1.66, "H95": 0.64, "O96": -1.46}, "gap_eV": {"r²SCAN+rVV10": 5.35, "HSE06-D3(BJ)": 5.93}, "dipole_e_Å": 1.03}, {"state": "the path's end", "is": "a minimum", "energy_eV": 1.69, "lengths_Å": {"H95–O96": 0.97, "O94–Si74": 1.66, "O94–H95": 2.99, "O96–Si74": 3.53}, "bonded_neighbours_Å": {"Si74": "O78 1.62, O63 1.63, O77 1.66, O94 1.66", "O94": "Si72 1.65, Si74 1.66", "H95": "O96 0.97", "O96": "H95 0.97, B161 1.35"}, "bader_charges_e": {"Si74": 3.35, "O94": -1.67, "H95": 0.63, "O96": -1.44}, "gap_eV": {"r²SCAN+rVV10": 5.28, "HSE06-D3(BJ)": 6.03}, "dipole_e_Å": 0.82}, {"state": "the surface after the step", "is": "a minimum", "lengths_Å": {"O94–Si74": 1.66}, "bonded_neighbours_Å": {"Si74": "O78 1.62, O63 1.62, O94 1.66, O77 1.66", "O94": "Si74 1.66, Si72 1.66"}, "bader_charges_e": {"Si74": 3.34, "O94": -1.67}, "gap_eV": {"r²SCAN+rVV10": 5.22, "HSE06-D3(BJ)": 6.22}, "band_edges_from_the_vacuum_eV": {"r²SCAN+rVV10": {"highest_filled": -6.16, "lowest_empty": -0.94}, "HSE06-D3(BJ)": {"highest_filled": -6.92, "lowest_empty": -0.71}}, "dipole_e_Å": 0.48}, {"state": "the leaving gas", "is": "a molecule of BC₆H₁₃O₃", "lengths_Å": {"H95–O96": 0.96}, "bonded_neighbours_Å": {"H95": "O96 0.96", "O96": "H95 0.96, B161 1.36"}, "bader_charges_e": {"H95": 0.59, "O96": -1.39}, "homo_lumo_gap_eV": {"r²SCAN+rVV10": 6.43, "HSE06-D3(BJ)": 6.94}}], "positions_Å": {"saddle 2": "O63 6.92 2.76 13.24; Si72 8.28 5.45 14.57; Si74 7.51 2.31 14.71; O77 6.29 1.20 15.03; O78 8.77 1.28 14.77; O94 8.23 3.87 14.94; H95 7.91 3.55 16.70; O96 7.37 2.75 16.83; B161 7.34 2.42 18.17; O162 6.53 1.48 18.73; C163 6.95 1.38 20.13; C164 5.72 1.14 20.97; C165 7.92 0.21 20.21; C166 7.68 2.75 20.38; C167 8.89 2.67 21.29; C168 6.74 3.86 20.83; O169 8.13 3.10 19.04; H170 4.97 1.91 20.81; H171 5.98 1.11 22.03; H172 5.28 0.17 20.70; H173 8.78 0.39 19.56; H174 8.27 0.05 21.23; H175 7.42 -0.69 19.86; H176 8.60 2.32 22.28; H177 9.66 2.02 20.88; H178 9.32 3.67 21.40; H179 5.88 3.95 20.17; H180 6.39 3.69 21.85; H181 7.29 4.80 20.81", "the surface after the step": "O63 6.93 2.85 13.09; Si72 8.20 5.47 14.66; Si74 7.48 2.41 14.55; O77 6.29 1.35 15.02; O78 8.76 1.43 14.66; O94 7.91 3.91 15.12"}, "notes_on_the_results": {"doubts": ["Its top has no imaginary vibration among the atoms that were moved, so it's very flat, or needs more of the face to move."]}}], "rates": {"about": "Rates are by transition-state theory, from each named method's energies on r²SCAN+rVV10's structures, with a value for each temperature. The spread is the range of the methods' logarithms. rev-vdW-DF2 and optB88-vdW are close kin, so their agreement shows little. Gases are ideal, with their translation, rigid rotation, symmetry number and spin. Calculated vibrations are r²SCAN+rVV10's harmonic ones, of the whole molecule and of the surface's light atoms that it engages. A small imaginary one counts as real, and any under 50 cm⁻¹ is raised to that. Estimated vibrations come from a rule of ours, which turns a gas's rigid motions into soft vibrations and is fitted to calculated ones, so their prefactors are only typical ones. On 919 calculated states, most of them outside that fit, it misses the free energy's thermal part by 12% on average (about 13-fold in a rate at 280 °C), and by far more with bulky ligands, so it's shifted to match a like calculated state where there is one. Every site is taken to cover 0.2 nm², to match the calculated one, to ignore its neighbours and to trap each molecule that strikes it while it's empty. Desorption follows from that by detailed balance. “At once” marks a constant over kT/h, about 10¹³ s⁻¹, where this theory fails and no spread is given. A reaction's rate is how fast an unreacted site is converted for good, if that were its only reaction. A layer's group that leaves as a molecule counts as lost only once it's in the gas. Tunnelling, other conformers and a weakly bound molecule's free gliding are left out, so the spread isn't the whole error. These are single steps on an ideal face, and not rates of growth.", "celsius": [150, 250, 350, 450], "reactions": [{"equation": "C₆H₁₂BO₃* + H* → C₆H₁₃BO₃", "vibrations": "calculated and estimated", "over_its_transition_state": {"log10_prefactor_per_second_at_250_C": 13.5, "arrhenius_activation_energy_eV_at_250_C": {"r²SCAN+rVV10": 1.96, "rev-vdW-DF2": 1.76, "optB88-vdW": 1.86, "HSE06-D3(BJ)": 1.93, "ωB97M-V": 1.99}, "log10_rate_constant_per_second": {"r²SCAN+rVV10": [-9.8, -5.4, -2.3, -0.1], "rev-vdW-DF2": [-7.5, -3.5, -0.8, 1.2], "optB88-vdW": [-8.7, -4.4, -1.6, 0.5], "HSE06-D3(BJ)": [-9.6, -5.2, -2.2, 0.0], "ωB97M-V": [-10.2, -5.7, -2.6, -0.4], "spread": [2.7, 2.2, 1.8, 1.6]}}, "log10_reverse_rate_constant_per_second": {"r²SCAN+rVV10": [8.5, 9.2, 9.6, 9.9], "rev-vdW-DF2": [7.2, 8.1, 8.7, 9.2], "optB88-vdW": [7.9, 8.6, 9.1, 9.5], "HSE06-D3(BJ)": [7.9, 8.7, 9.2, 9.6], "ωB97M-V": [8.3, 9.0, 9.5, 9.8], "spread": [1.3, 1.1, 0.9, 0.7]}, "desorption_of_its_by_product": {"log10_prefactor_per_second_at_250_C": 17.2, "arrhenius_activation_energy_eV_at_250_C": {"r²SCAN+rVV10": 0.53, "rev-vdW-DF2": 0.47, "optB88-vdW": 0.71, "HSE06-D3(BJ)": 0.53, "ωB97M-V": 0.57}, "log10_rate_constant_per_second": {"r²SCAN+rVV10": [10.9, 12.1, 12.9, "at once"], "rev-vdW-DF2": [11.5, 12.6, "at once", "at once"], "optB88-vdW": [8.7, 10.3, 11.4, 12.2], "HSE06-D3(BJ)": [10.9, 12.1, 12.9, "at once"], "ωB97M-V": [10.3, 11.7, 12.5, 13.1], "spread": [2.8, 2.3, null, null]}}, "log10_rate_per_site_per_second": {"r²SCAN+rVV10": [-9.8, -5.4, -2.3, -0.1], "rev-vdW-DF2": [-7.5, -3.5, -0.8, 1.2], "optB88-vdW": [-8.7, -4.4, -1.6, 0.5], "HSE06-D3(BJ)": [-9.6, -5.2, -2.2, 0.0], "ωB97M-V": [-10.2, -5.7, -2.6, -0.4], "spread": [2.7, 2.2, 1.8, 1.6]}}]}, "notes_on_the_results": {"doubts": ["The step C₆H₁₂BO₃* + H* → C₆H₁₃BO₃ uses up a cell's 2 remaining acidic H, so by itself it can take at most 2 of its 4 molecules, and only thins the layer.", "The layer is crowded, in that its weakest molecule gains up to 0.8 eV less than a lone one in r²SCAN+rVV10. Any one molecule's loss can relieve that, so a fast loss may only thin the layer."]}, "run_times": ["r²SCAN+rVV10 relaxation, with the learned potential PET-MAD choosing the steps, 2 runs (158 to 181 atoms): 183 to 262 s each on 16 vCPUs (Intel Xeon).", "r²SCAN+rVV10 single point, with a search for lower electronic states, 7 runs (158 to 181 atoms): 50 to 166 s each on 16 vCPUs (AMD EPYC, Intel Xeon).", "search for the step's paths with the learned potential PET-MAD and D3(BJ) (181 atoms): 6,818 s on 32 vCPUs (AMD EPYC).", "r²SCAN+rVV10 search for saddles and their ends in the DFT code, with the learned potential PET-MAD choosing the steps (181 atoms): 8,305 s on 16 vCPUs (Intel Xeon).", "r²SCAN+rVV10 relaxation of a molecule in the DFT code, with the learned potential PET-MAD choosing the steps (23 atoms): 129 s on 8 vCPUs (Intel Xeon).", "r²SCAN+rVV10 single point of a molecule in the DFT code, with a search for lower electronic states (23 atoms): 128 s on 8 vCPUs (Intel Xeon).", "rev-vdW-DF2 single point of a molecule in the DFT code, with a search for lower electronic states (23 atoms): 28 s on 8 vCPUs (AMD EPYC).", "optB88-vdW single point of a molecule in the DFT code, with a search for lower electronic states (23 atoms): 30 s on 8 vCPUs (AMD EPYC).", "HSE06-D3(BJ) single point of a molecule in the DFT code, with a search for lower electronic states (23 atoms): 31 s on 16 vCPUs (AMD EPYC).", "ωB97M-V single point of a molecule in the DFT code, with a search for lower electronic states (23 atoms): 45 s on 16 vCPUs (AMD EPYC).", "rev-vdW-DF2 single point, with a search for lower electronic states (181 atoms): 132 s on 16 vCPUs (Intel Xeon).", "optB88-vdW single point, with a search for lower electronic states (181 atoms): 109 s on 16 vCPUs (AMD EPYC).", "HSE06-D3(BJ) single point, with a search for lower electronic states (181 atoms): 244 s on 16 vCPUs (AMD EPYC).", "ωB97M-V single point, with a search for lower electronic states (181 atoms): 882 s on 16 vCPUs (Intel Xeon).", "rev-vdW-DF2 single points on 4 structures in the DFT code, with a search for lower electronic states (181 atoms): 316 s on 16 vCPUs (Intel Xeon).", "optB88-vdW single points on 4 structures in the DFT code, with a search for lower electronic states (181 atoms): 320 s on 16 vCPUs (Intel Xeon).", "HSE06-D3(BJ) single points on 4 structures in the DFT code, with a search for lower electronic states (181 atoms): 903 s on 16 vCPUs (AMD EPYC).", "ωB97M-V single points on 4 structures in the DFT code, with a search for lower electronic states (181 atoms): 3,006 s on 16 vCPUs (AMD EPYC).", "r²SCAN+rVV10 force constants by finite differences in the DFT code, 11 runs (158 to 181 atoms): 153 to 2,906 s each on 16 vCPUs (AMD EPYC, Intel Xeon).", "r²SCAN+rVV10 force constants by finite differences in the DFT code (23 atoms): 1,580 s on 8 vCPUs (Intel Xeon)."]}